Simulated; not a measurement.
{"formula": "Hf8MnCo2", "space_group": "C2/m", "property": "electric field gradients and quadrupole couplings", "method": {"name": "r²SCAN", "program": "dft", "known_error": "In our tests on 74 crystals, 83 quadrupole couplings of various elements lay typically 10% from the measured ones, and within 25% four times in five, though small ones can be far off."}, "notes": ["The gradients are for atoms at rest. Vzz is the tensor's principal value of largest size. A coupling is the size of eQVzz/h, for the isotope's tabulated quadrupole moment Q (Stone, IAEA, INDC(NDS)-0833, 2021). A site's number counts its element's sites in the structure's order.", "Spin–orbit coupling is left out, which can move the gradients at and beside Hf. In our tests it moved some heavy elements' by next to nothing, and Bi's in Bi₂Se₃ by over half.", "The remaining notes are on the crystal's structure and ground state.", "r²SCAN puts the magnetic metals Cr, Fe and Co too low in energy beside many of their compounds, so one that has been made can seem unstable, most of all where that element is among its competing phases."], "caution": "Some of these results are doubtful; see the notes after them.", "values": {"sites": {"Hf1": {"Vzz_1e21_V_per_m2": -11.0, "asymmetry": 0.19, "isotope": "177Hf", "quadrupole_coupling_size_MHz": 900, "highest_NQR_line_MHz": 192}, "Hf2": {"Vzz_1e21_V_per_m2": -6.91, "asymmetry": 0.47, "isotope": "177Hf", "quadrupole_coupling_size_MHz": 563, "highest_NQR_line_MHz": 118}, "Hf3": {"Vzz_1e21_V_per_m2": -6.78, "asymmetry": 0.77, "isotope": "177Hf", "quadrupole_coupling_size_MHz": 553, "highest_NQR_line_MHz": 111}, "Hf4": {"Vzz_1e21_V_per_m2": -6.17, "asymmetry": 0.91, "isotope": "177Hf", "quadrupole_coupling_size_MHz": 503, "highest_NQR_line_MHz": 98.2}, "Mn": {"Vzz_1e21_V_per_m2": 2.64, "asymmetry": 0.42, "isotope": "55Mn", "quadrupole_coupling_size_MHz": 21.1, "highest_NQR_line_MHz": 6.13}, "Co": {"Vzz_1e21_V_per_m2": 4.58, "asymmetry": 0.76, "Vzz_axis": "at 22° to its shortest bond (to Hf)", "isotope": "59Co", "quadrupole_coupling_size_MHz": 46.5, "highest_NQR_line_MHz": 9.35}}}, "structure": {"cell": {"a": 15.167, "b": 4.614, "c": 5.996, "beta": 100.94}, "sites": [["Hf", "4i", 0.0891, 0, 0.4451], ["Hf", "4i", 0.1672, 0, 0.9647], ["Hf", "4i", 0.3073, 0, 0.6774], ["Hf", "4i", 0.4657, 0, 0.2387], ["Mn", "2a", 0, 0, 0], ["Co", "4i", 0.2944, 0, 0.2703]], "relaxed_in": "r²SCAN", "starting_structure": "a calculated one from the Alexandria database"}, "ground_state": {"method": "r²SCAN", "program": "dft", "energy_above_hull_meV_per_atom": 115, "magnetic_order": "none"}, "notes_on_the_results": {"notes": ["By Löwdin's projections, Co's d orbitals hold 7.90 electrons, and dxy + dx²−y² − (dxz + dyz)/2 − dz² is −0.07, with z along the axis of Vzz. These counts move charge from anions to cations, so they compare only between sites with like neighbours, and to about 0.03 electron. A positive imbalance makes Vzz more positive, but uneven p orbitals, which aren't counted, often outweigh it.", "At Hf1, Hf2, Hf3, Hf4 and Mn, a coarser mesh of k-points may change the gradient by up to a quarter, or by 0.04 × 10²¹ V/m² where it is small.", "Where the asymmetry is near 1, Vzz's sign and axis say little."]}, "run_times": {"this_property": ["r²SCAN single point with electric field gradients, 2 runs (11 atoms): 39 s (540 k-points) and 2.0 min (1,125 k-points) on 16 vCPUs (Intel Xeon).", "r²SCAN single point (11 atoms, 540 k-points): 85 s on 16 vCPUs (Intel Xeon).", "Together these used 65 vCPU-minutes."]}}